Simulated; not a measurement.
{"formula": "LuC2", "space_group": "I4/mmm", "property": "electron–phonon coupling and superconductivity", "method": {"name": "Harmonic phonons and their coupling to the electrons by linear response in r²SCAN, without spin–orbit coupling, and then the isotropic Eliashberg equations, with an assumed μ* of 0.13, the conventional value (arXiv:cond-mat/9604124), which we take at the phonons' root mean square energy", "program": "dft", "known_error": "In our tests on 39 superconductors it gave 0.3 to 5.5 times the measured transition temperature, and typically 1.3 times, on 20 its λ was typically 1.5 times the value inferred from experiment, and a few metals that hardly superconduct, or don't, got transitions of up to 12 K."}, "notes": ["The mesh of phonons stands for a supercell 12 Å wide. The electrons' smearing of 0.4 eV, with which the phonons were calculated, can hide a weak charge-density wave. For the sums over the Fermi surface, the phonons and their coupling were interpolated onto a much denser mesh.", "Our own script gets the gap at 0 K, which is Δ and not 2Δ, from the isotropic transition by Mitrović's fit, the coherence length from that gap, and the penetration depth from λ and the plasma energy, as means over directions for a crystal without defects."], "caution": "Some of these results are doubtful; see the notes after them.", "structure": {"cell": {"a": 3.557, "c": 6.021}, "sites": [["Lu", "2a", 0, 0, 0], ["C", "4e", 0, 0, 0.3922]], "relaxed_in": "r²SCAN", "starting_structure": "a calculated one from the Materials Project"}, "values": {"electron_phonon_coupling_lambda": 0.61, "lambda_by_the_element_that_moves": {"Lu": 0.35, "C": 0.26}, "three_lowest_branches_share_of_lambda_percent": 58, "most_strongly_coupled_share_of_the_zone_that_gives_half_of_lambda_percent": 36, "superconducting_temperature_K": 3.3, "superconducting_temperature_at_other_mu_star_K": {"0.10": 4.9, "0.16": 2.2}, "superconducting_temperature_anisotropic_K": 3.5, "superconducting_temperature_by_mcmillans_formula_K": 4.2, "superconducting_temperature_by_allen_and_dynes_formula_K": 4.3, "superconducting_gap_meV": 0.51, "gap_spread_percent": 25, "london_penetration_depth_nm": 34, "coherence_length_nm": 280, "sommerfeld_coefficient_with_phonon_enhancement_mJ_per_K2_per_mol_of_formula_units": 2.5, "states_of_both_spins_at_fermi_level_per_eV_per_atom": 0.22, "plasma_energy_eV": 7.4, "root_mean_square_fermi_speed_1e6_m_per_s": 1.1, "coupling_weighted_logarithmic_mean_phonon_energy_meV": 21, "coupling_weighted_root_mean_square_phonon_energy_meV": 46, "lambda_times_mean_square_phonon_energy_meV2": 1300, "phonon_energy_below_which_half_of_lambda_lies_meV": 13, "highest_phonon_energy_meV": 210}, "measured": ["Measured: superconducting temperature 3.33 K."], "ground_state": {"method": "r²SCAN", "program": "dft", "energy_above_hull_meV_per_atom": 102, "magnetic_order": "none"}, "notes_on_the_results": {"notes": ["The anisotropic transition temperature is from equations that let the gap vary over the Fermi surface, and follow the density of states away from the Fermi level. At a quarter of that temperature, the middle 90% of the states at the Fermi level have gaps of 0.46 to 0.59 meV, a spread of 25% of their mean.", "With an eighth of the points on the mesh for the Fermi surface, λ comes out within 1%, and the transition within 0.1 K. The full mesh's density of states is within 3% of the converged one. The phonons' own mesh wasn't refined. At q = (0.5, 0, 0.5) in the reciprocal axes of the cell that is given, where a distortion would double the primitive cell, the phonons are merely interpolated, so an instability there could be missed.", "The remaining notes are on the crystal's structure and ground state.", "Learned potentials relaxed some other structures of this formula and put them higher, and DFT didn't calculate them, so one may still be lower."]}, "run_times": {"this_property": ["r²SCAN single point (3 atoms, 245 k-points): 7 s on 4 vCPUs (Intel Xeon).", "r²SCAN relaxation (3 atoms, 972 k-points, 4 steps): 14 s on 4 vCPUs (Intel Xeon).", "r²SCAN relaxation (3 atoms, 5,488 k-points, 4 steps): 10 s on 16 vCPUs (Intel Xeon).", "r²SCAN DFPT electron–phonon coupling with its ground state, Boltzmann resistivity and Eliashberg equations (3 atoms, 864 k-points, 32-point q-mesh, 32,000-point fine k- and q-mesh): 40 min on 16 vCPUs (Intel Xeon).", "Together these used 11 vCPU-hours."]}}